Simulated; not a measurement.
{"formula": "CaFeO2Cl", "space_group": "C2/m", "property": "band gap and magnetic moments under pressure", "method": {"name": "r²SCAN+U (U = 2.5 eV on Fe), from cells of slightly less and more volume with the shape and atoms relaxed, at 0 K", "program": "dft", "known_error": "In our tests of r²SCAN on nine mostly stiff crystals without moments, the gap's dE/d ln V was on average 1.0 eV from the measured one and its dE/dP 7 meV per GPa, though a soft crystal's error per GPa can be many times that, and those tests say nothing of a magnet's slopes."}, "notes": ["The remaining notes are on the crystal's structure and ground state.", "In our tests on oxides, the gap in r²SCAN with a U missed measured ones by 0.5 eV on average, and was about as often too wide as too narrow.", "r²SCAN+U can choose the wrong magnetic order, or give one to a crystal that really has none."], "caution": "Some of these results are doubtful; see the notes after them.", "structure": {"cell": {"a": 10.04, "b": 3.821, "c": 8.719, "beta": 103.37}, "sites": [["Ca", "4i", 0.1091, 0, 0.2932], ["Fe", "4i", 0.3632, 0, 1.0006], ["O", "4i", 0.1827, 0, 0.0536], ["O", "4i", 0.4754, 0, 0.8369], ["Cl", "4i", 0.1642, 0, 0.6256]], "relaxed_in": "r²SCAN+U (U = 2.5 eV on Fe)", "starting_structure": "a measured one from the Crystallography Open Database"}, "values": {"gap_slope_with_pressure_meV_per_GPa": 2.5, "gap_slope_with_log_volume_eV": -0.17, "least_direct_gap_slope_with_log_volume_eV": -0.27, "log_moment_slope_with_log_volume": 0.06, "hydrostatic_bulk_modulus_GPa": 69.5}, "ground_state": {"method": "r²SCAN+U", "program": "dft", "energy_above_hull_meV_per_atom": 0, "band_gap_eV": 2.72, "magnetic_order": "antiferromagnetic"}, "notes_on_the_results": {"notes": ["With 2% less and more volume (steps of 0.02 in ln V), and the shape and atoms relaxed, in the same magnetic order, the pressure changes by +1.46 and −1.32 GPa, which is a bulk modulus of 69.5 GPa. Each 1% of volume changes a by 0.22%, b by 0.17% and c by 0.63%, and the angles too.", "The r²SCAN+U gap changes by +3 meV when squeezed and by −4 meV when stretched, so dE/d ln V is −0.17 eV and dE/dP is 2.5 meV per GPa.", "The least direct gap changes by +5 meV when squeezed and by −6 meV when stretched, so its dE/d ln V is −0.27 eV and its dE/dP is 3.9 meV per GPa.", "The integral of the spin density's size, which is 0.90 μB per atom, changes by −0.13% when squeezed and by +0.12% when stretched, so d ln m/d ln V is 0.06.", "A slope of under 1 eV in the volume is within the method's error, so even its sign is unsure."]}, "run_times": {"this_property": ["r²SCAN+U relaxation in a fixed cell, 9 runs (20 atoms, 140 k-points, spin-polarised): from 33 s (2 steps) to 72 s (5 steps) on 16 vCPUs (AMD EPYC), summing to 8.2 min.", "r²SCAN+U single point with band energies, 3 runs (20 atoms, 140 k-points, bands at 68 k-points, spin-polarised): 35 to 56 s each on 16 vCPUs (AMD EPYC), summing to 2.1 min.", "Together these used 2.8 vCPU-hours."]}}